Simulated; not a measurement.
{"formula": "Rb3I2Cl", "space_group": "P-3m1", "property": "relaxed structure and formation energy", "method": {"name": "r²SCAN+rVV10", "program": "dft"}, "notes": ["A learned potential took the relaxation's first steps, and DFT finished it. No distortion of lower symmetry was looked for, except any that an order of spins or orbitals brings, so the crystal may be unstable against one.", "The values with spin–orbit coupling rest on a further run, with no atom moved. All the others leave it out.", "The hull is built from a list of measured and predicted phases of these elements, in the same method. Most of those were relaxed by a learned potential and then loosely by DFT, which in a few left the potential's cell as it was.", "A label such as Rb1 counts that element's sites, in the structure's order.", "The formation energy is relative to bcc Rb, solid I₂ and Cl₂ molecules.", "Our list of phases has no other structure of this formula, so none was compared.", "The gap of a halide in r²SCAN+rVV10 is typically 25 to 35% too narrow, by our tests.", "With spin–orbit coupling a gap in r²SCAN+rVV10 is usually too narrow, so it needn't be nearer the real one than the gap without."], "values": {"formation_energy_eV_per_atom": -1.887, "energy_above_hull_meV_per_atom": 13, "cohesive_energy_eV_per_atom": 3.01, "band_gap_eV": 4.36, "gap_is_direct": true, "least_direct_gap_eV": 4.36, "density_g_per_cm3": 3.46, "volume_Å3_per_atom": 43.64, "magnetic_order": "none", "formation_energy_with_spin_orbit_eV_per_atom": -1.878, "band_gap_with_spin_orbit_eV": 4.05, "least_direct_gap_with_spin_orbit_eV": 4.05, "dimensions_of_bonding": 3, "is_polar": false, "nearest_neighbours_Å": {"Rb–Cl": 3.34, "Rb–I": 3.62}, "neighbours": {"Rb1": "6 I at 3.62 Å [RbI₆ octahedron, angles 87 to 93°]", "Rb2": "3 Cl at 3.34 Å and 3 I at 3.62 Å [RbCl₃I₃ octahedron, angles 87 to 96°]", "I": "6 Rb at 3.62 Å", "Cl": "6 Rb at 3.34 Å"}, "lowest_mixture_of_other_formulas": [{"formula": "RbI", "space_group": "Fm-3m", "share_of_atoms": 0.667, "formation_energy_eV_per_atom": -1.71, "structure_is_from": "the Materials Project"}, {"formula": "RbCl", "space_group": "Pm-3m", "share_of_atoms": 0.333, "formation_energy_eV_per_atom": -2.282, "structure_is_from": "the Materials Project"}], "energy_above_that_mixture_meV_per_atom": 13}, "structure": {"cell": {"a": 4.974, "c": 12.221}, "sites": [["Rb", "1a", 0, 0, 0], ["Rb", "2d", "1/3", "2/3", 0.3603], ["I", "2d", "1/3", "2/3", 0.8196], ["Cl", "1b", 0, 0, 0.5]], "relaxed_in": "r²SCAN+rVV10", "before_relaxation": {"source": "a calculated one from the Open Quantum Materials Database", "space_group": "P-3m1", "cell": {"a": 5.049, "c": 12.602}, "sites": [["Rb", "1a", 0, 0, 0], ["Rb", "2d", "1/3", "2/3", 0.3578], ["I", "2d", "1/3", "2/3", 0.8217], ["Cl", "1b", 0, 0, 0.5]]}}, "notes_on_the_results": {"notes": ["The RbCl in the mixture lies 5 meV per atom below its usual form, which is in space group Fm-3m (COD 9009736).", "The relaxed crystal is itself among the listed phases, one from OQMD.", "No moments survive from a start with parallel spins.", "The band gap is direct, at Γ."], "on_the_method": {"known_error": "On compounds with a large volume per atom in our tests, it missed measured formation enthalpies by 0.06 eV per atom and volumes by 1.7% on average. Its competing phases and elements may have used any of our builds. Put on one zero, their energies agreed within 0.13 meV per atom in nine of ten, but about one magnetic run in fifty ended in another state."}}, "run_times": {"relaxation_and_ground_state": ["The learned potential PET-MAD, first guess at the structure, which DFT may not use (6 atoms): 13 s on 4 vCPUs (AMD EPYC).", "r²SCAN+rVV10 single point, 2 runs (6 atoms): 7 s (36 k-points) and 11 s (50 k-points, spin-polarised) on 4 vCPUs (Intel Xeon).", "r²SCAN+rVV10 relaxation (6 atoms, 50 k-points, 7 steps): 14 s on 4 vCPUs (AMD EPYC).", "r²SCAN+rVV10 relaxation (6 atoms, 144 k-points, 2 steps): 5 s on 16 vCPUs (Intel Xeon).", "r²SCAN+rVV10 single point with band energies, 2 runs (6 atoms, 50 k-points): 4 s (bands at 3 k-points) and 13 s (bands at 51 k-points) on 4 vCPUs.", "r²SCAN+rVV10+SOC single point with band energies (6 atoms, 36 k-points, bands at 7 k-points): 14 s on 4 vCPUs (Intel Xeon).", "r²SCAN+rVV10+SOC single point with band energies (6 atoms, 36 k-points, with a search for the band edges over many further k-points): 9 s on 16 vCPUs (Intel Xeon).", "Together these used 8.8 vCPU-minutes."]}}